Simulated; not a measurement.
{"formula": "PtTe2I", "space_group": "C2/m", "property": "relaxed structure and formation energy", "method": {"name": "r²SCAN+rVV10", "program": "our DFT code"}, "notes": ["A learned potential took the relaxation's first steps, and DFT finished it. No distortion of lower symmetry was looked for, except any that an order of spins or orbitals brings, so the crystal may be unstable against one.", "The values with spin–orbit coupling rest on a further run, with no atom moved. All the others leave it out. In our tests on six compounds, our DFT code and VASP differed by 0.01 eV per atom on average in the coupling's effect on the formation energy.", "The hull is built from a list of measured and predicted phases of these elements, in the same method. Most of those were relaxed by a learned potential and then loosely by DFT, which in a few left the potential's cell as it was.", "In our tests the cohesive energies of 22 transition metals missed by 0.4 eV per atom on average, and a compound carries its elements' errors in proportion.", "The states at the Fermi level are averaged over about 0.1 eV.", "The formation energy is relative to fcc Pt, trigonal Te and solid I₂."], "values": {"formation_energy_eV_per_atom": -0.352, "energy_above_hull_meV_per_atom": 7, "cohesive_energy_eV_per_atom": 3.5, "band_gap_eV": 0.0, "states_at_fermi_level_per_eV_per_atom": 0.43, "unenhanced_sommerfeld_coefficient_mJ_per_K2_per_mol_of_atoms": 1.01, "density_g_per_cm3": 8.61, "volume_Å3_per_atom": 27.83, "magnetic_order": "none", "formation_energy_with_spin_orbit_eV_per_atom": -0.341, "band_gap_with_spin_orbit_eV": 0.0, "states_at_fermi_level_with_spin_orbit_per_eV_per_atom": 0.41, "dimensions_of_bonding": 3, "is_polar": false, "nearest_neighbours_Å": {"Pt–Te": 2.69, "Te–I": 3.47}, "neighbours": {"Pt": "6 Te at 2.69 Å [PtTe₆ octahedron, angles 82 to 98°]", "Te": "3 Pt at 2.69 Å and 3 I (2 at 3.47 and 1 at 3.49 Å)", "I": "6 Te (4 at 3.47 and 2 at 3.49 Å)"}, "lowest_mixture_of_other_formulas": [{"formula": "Pt2Te4I", "space_group": "R-3m", "share_of_atoms": 0.778, "formation_energy_eV_per_atom": -0.4, "structure_is_from": "Alexandria"}, {"formula": "TeI4", "space_group": "Pnma", "share_of_atoms": 0.139, "formation_energy_eV_per_atom": -0.13, "structure_is_from": "the Materials Project"}, {"formula": "PtTeI", "space_group": "P4_2/mmc", "share_of_atoms": 0.083, "formation_energy_eV_per_atom": -0.351, "structure_is_by_analogy": true}], "energy_above_that_mixture_meV_per_atom": 7}, "structure": {"cell": {"a": 7.032, "b": 4.06, "c": 8.152, "beta": 106.93}, "sites": [["Pt", "2a", 0, 0, 0], ["Te", "4i", 0.2756, 0, 0.8297], ["I", "2d", 0, 0.5, 0.5]], "relaxed_in": "r²SCAN+rVV10", "before_relaxation": {"source": "a calculated one from the Open Quantum Materials Database", "space_group": "C2/m", "cell": {"a": 7.108, "b": 4.111, "c": 8.089, "beta": 105.04}, "sites": [["Pt", "2a", 0, 0, 0], ["Te", "4i", 0.2857, 0, 0.83], ["I", "2d", 0, 0.5, 0.5]]}}, "notes_on_the_results": {"notes": ["The crystal's structure is within 0.1 Å of space group R-3m.", "Through its 6 Te, Pt shares edges with 6 Pt. That count leaves out I.", "No lower state came from starting with parallel or opposed spins."], "on_the_method": {"known_error": "On compounds with a large volume per atom in our tests, it missed measured formation enthalpies by 0.06 eV per atom and volumes by 1.7% on average. Its competing phases and elements may have used any of our builds. Put on one zero, their energies agreed within 0.13 meV per atom in nine of ten, but about one magnetic run in fifty ended in another state."}}, "run_times": {"relaxation_and_ground_state": ["The learned potential PET-MAD, first guess at the structure, which DFT may not use (4 atoms): 13 s on 4 vCPUs (Intel Xeon).", "Our DFT code, r²SCAN+rVV10 single point, 8 runs (4 atoms): from 8 s (288 k-points, light settings) to 28 s (288 k-points, spin-polarised, light settings) on 4 vCPUs (Intel Xeon), summing to 1.8 min.", "Our DFT code, r²SCAN+rVV10 single point, 4 runs (8 atoms, spin-polarised, light settings): from 7 s (150 k-points) to 18 s (200 k-points) on 16 vCPUs (Intel Xeon), summing to 49 s.", "Our DFT code, r²SCAN+rVV10 relaxation, 3 runs (4 atoms): from 8 s (324 k-points, 2 steps) to 40 s (1,792 k-points, 9 steps) on 16 vCPUs (Intel Xeon), summing to 57 s.", "Our DFT code, r²SCAN+rVV10 single point with band energies (4 atoms, 400 k-points, bands at 501 k-points): 9 s on 16 vCPUs (Intel Xeon).", "Our DFT code, r²SCAN+rVV10 single point with density of states (4 atoms, 1,344 k-points): 15 s on 16 vCPUs (Intel Xeon).", "Our DFT code, r²SCAN+rVV10+SOC single point with density of states (4 atoms, 1,344 k-points): 74 s on 16 vCPUs (Intel Xeon).", "Together these used 62 vCPU-minutes."]}}